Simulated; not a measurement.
{"formula": "CuMg2InS4", "space_group": "I-42m", "property": "Seebeck coefficient against doping and temperature", "of": {"carriers": "holes"}, "method": {"name": "Boltzmann equation at a constant relaxation time, on HSE06's bands with spin–orbit coupling, as our own script fitted them to its levels and r²SCAN's", "program": "The DFT code and BoltzTraP2 26.3.1"}, "notes": ["BoltzTraP2 interpolated the bands from 141 k-points that symmetry leaves distinct, and misses further points near the edges by about 1 meV.", "Each mass is that of one parabolic band with as many holes and the same conductivity or Seebeck coefficient.", "The values without an axis are for grains of all orientations side by side.", "While one sign of carrier conducts, the coefficient depends on how the relaxation time changes with energy, and not on its length. The second set of values has scattering in proportion to the density of states, which in doped crystals missed measurements by more, nearly always falling short, and sometimes had the wrong sign.", "Doping only moves the Fermi level in the static crystal's bands, which is crude at 10²¹ per cm³. Phonon drag and polarons are left out, and whether the crystal can be so doped or so heated isn't calculated.", "The remaining notes are on the crystal's structure and ground state.", "r²SCAN puts Cu's and Ag's filled d levels too high, so such a compound's gap is typically 0.6 to 1.1 eV too narrow, and can close."], "caution": "Some of these results are doubtful; see the notes after them.", "structure": {"cell": {"a": 5.609, "c": 11.159}, "sites": [["Cu", "2a", 0, 0, 0], ["Mg", "4d", 0, 0.5, 0.25], ["In", "2b", 0, 0, 0.5], ["S", "8i", 0.2385, 0.2385, 0.1223]], "relaxed_in": "r²SCAN", "starting_structure": "a calculated one, made by putting other elements into a structure from the Materials Project or the Crystallography Open Database and relaxing it with the learned potential PET-OMat"}, "values": {"net_doping_per_cm3": [1e+18, 1e+19, 1e+20, 1e+21], "seebeck_coefficient_microvolt_per_K": {"300 K": [668, 471, 279, 121], "600 K": [771, 572, 376, 188], "900 K": [816, 617, 419, 224]}, "seebeck_coefficient_with_scattering_by_density_of_states_microvolt_per_K": {"300 K": [570, 374, 191, 61], "600 K": [690, 492, 297, 122], "900 K": [752, 554, 357, 169]}, "seebeck_coefficient_by_axis_microvolt_per_K": {"a": {"300 K": [666, 469, 278, 122], "600 K": [772, 574, 377, 191], "900 K": [818, 620, 422, 228]}, "c": {"300 K": [676, 479, 286, 119], "600 K": [766, 567, 370, 179], "900 K": [806, 607, 409, 213]}}, "conductivity_over_relaxation_time_1e18_per_ohm_m_s": {"300 K": [0.019, 0.19, 1.8, 16], "600 K": [0.015, 0.15, 1.5, 13], "900 K": [0.011, 0.11, 1.1, 11]}, "conductivity_over_relaxation_time_by_axis_1e18_per_ohm_m_s": {"a": {"300 K": [0.022, 0.22, 2.1, 19], "600 K": [0.017, 0.17, 1.7, 16], "900 K": [0.014, 0.14, 1.3, 13]}, "c": {"300 K": [0.012, 0.12, 1.2, 11], "600 K": [0.0098, 0.098, 0.97, 8.8], "900 K": [0.0074, 0.074, 0.73, 6.7]}}, "fermi_level_below_the_valence_band_top_eV": {"300 K": [-0.12, -0.07, 0.0, 0.09], "600 K": [-0.33, -0.21, -0.09, 0.05], "900 K": [-0.56, -0.38, -0.2, -0.01]}, "conductivity_mass_in_electron_masses": {"300 K": [1.5, 1.5, 1.5, 1.7], "600 K": [1.9, 1.9, 1.9, 2.1], "900 K": [2.5, 2.5, 2.5, 2.6]}, "seebeck_mass_in_electron_masses": {"300 K": [3.9, 3.9, 4.0, 4.6], "600 K": [4.3, 4.3, 4.3, 4.3], "900 K": [4.0, 4.0, 4.0, 3.9]}, "highest_power_factor_over_relaxation_time_1e10_W_per_m_K2_s": {"300 K": 24, "600 K": 47, "900 K": 54}, "doping_at_that_power_factor_per_cm3": {"300 K": 9e+20, "600 K": 1e+21, "900 K": 1e+21}, "seebeck_coefficient_at_that_power_factor_microvolt_per_K": {"300 K": 126, "600 K": 188, "900 K": 224}, "gap_of_these_bands_eV": 2.39}, "ground_state": {"method": "r²SCAN", "program": "dft", "energy_above_hull_meV_per_atom": 28, "magnetic_order": "none"}, "notes_on_the_results": {"notes": ["The bands are r²SCAN's, corrected by a fit to HSE06's own levels at 47 k-points. Near the edges the fit misses a point that is left out of it by about 2 meV, on average.", "The bands have a gap of 2.39 eV, against a gap of 1.50 eV in r²SCAN with spin–orbit coupling.", "Within 0.3 eV of their top, the valence bands have maxima at Γ (one valley), at Γ (one valley, 0.02 eV lower), at Γ (one valley, 0.08 eV lower), at the zone-boundary point k = (0.5, 0.5, 0.5) (2 valleys, with one spin, 0.24 eV lower) and further off at other points. Here k is in the reciprocal axes of the conventional cell. Valleys with a barrier of under 15 meV between them count as one. Where the coupling parts the spins, a valley that is named for a point may lie beside it.", "The highest power factor is sought among the dopings of 10¹⁷ to 10²¹ per cm³ that give the coefficient the carriers' own sign, and leave the Fermi level within 0.5 eV of the gap. At 600 and 900 K it is still rising at one of those limits."], "on_the_method": {"known_error": "In our only tests with gaps over 1 eV in r²SCAN, on three oxides and TiCoSb, whose gaps reach 2.2 eV, it fell short of all 14 measured coefficients, typically by a third."}}, "run_times": {"this_property": ["r²SCAN+SOC single point with band energies, 3 runs (8 atoms, 75 k-points): from 11 s (bands at 30 k-points) to 22 s (bands at 78 k-points) on 16 vCPUs (AMD EPYC), summing to 51 s.", "r²SCAN+SOC single point with band energies, 3 runs (8 atoms, 75 k-points): from 22 s (bands at 14 k-points) to 24 s (bands at 8 k-points) on 4 vCPUs (AMD EPYC), summing to 69 s.", "Gaussian-process model of a hybrid's correction to the bands, 3 runs: 1 to 2 s each on 4 vCPUs (Intel Xeon), summing to 4 s.", "HSE06+SOC single point with band energies, 2 runs (8 atoms, 32 k-points, light settings): 95 s (bands at 17 k-points) and 2.9 min (bands at 22 k-points) on 16 vCPUs (AMD EPYC).", "BoltzTraP2, band interpolation and Boltzmann transport (8 atoms, 12 bands, 141 irreducible k-points): 6 s on 4 vCPUs (Intel Xeon).", "BoltzTraP2, band interpolation and search for valleys (8 atoms, 12 bands, 141 irreducible k-points): 3 s on 4 vCPUs (Intel Xeon).", "Together these used 90 vCPU-minutes."]}}